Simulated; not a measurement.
{"formula": "C23H29O4P", "space_group": "P1", "property": "electric field gradients and quadrupole couplings", "method": {"name": "r²SCAN+rVV10", "program": "dft", "known_error": "In our tests on 74 crystals, 83 quadrupole couplings of various elements lay typically 10% from the measured ones, and within 25% four times in five, though small ones can be far off."}, "notes": ["The gradients are for atoms at rest. Vzz is the tensor's principal value of largest size. A coupling is the size of eQVzz/h, for the isotope's tabulated quadrupole moment Q (Stone, IAEA, INDC(NDS)-0833, 2021). A site's number counts its element's sites in the structure's order.", "Our tests had no ²H. Where water or a CH₃, NH₃ or NH₄ group turns, a measured coupling is an average, and can be far smaller.", "The remaining notes are on the crystal's structure and ground state.", "In a crystal of molecules, the gap in r²SCAN+rVV10 was typically 35 to 45% narrower than by G₀W₀ in our tests."], "caution": "Some of these results are doubtful; see the notes after them.", "structure": {"cell": {"a": 5.806, "b": 8.389, "c": 11.076, "alpha": 82.79, "beta": 86.83, "gamma": 80.71}, "sites": [["C", "1a", 0, 0, 0], ["C", "1a", -0.0119, 0.2299, 0.3452], ["C", "1a", 0.0142, 0.9907, 0.7828], ["C", "1a", 0.0358, 0.0772, 0.4345], ["C", "1a", 0.1059, 0.0324, 0.8858], ["C", "1a", 0.1813, 0.5055, 0.9767], ["C", "1a", 0.1939, 0.2907, 0.2827], ["C", "1a", 0.317, 0.4367, 0.0898], ["C", "1a", 0.3116, 0.5222, 0.6314], ["C", "1a", 0.376, 0.6746, 0.631], ["C", "1a", 0.4017, 0.5709, 0.1475], ["C", "1a", 0.4518, 0.3845, 0.6856], ["C", "1a", 0.5147, 0.3032, 0.061], ["C", "1a", 0.5818, 0.6903, 0.6844], ["C", "1a", 0.6557, 0.4003, 0.7408], ["C", "1a", 0.7093, 0.8827, 0.9091], ["C", "1a", 0.7213, 0.5525, 0.7404], ["C", "1a", 0.7884, 0.7043, 0.3511], ["C", "1a", 0.8025, 0.9237, 0.0117], ["C", "1a", 0.8138, 0.917, 0.794], ["C", "1a", 0.875, 0.9537, 0.4393], ["C", "1a", 0.9523, 0.8285, 0.3517], ["C", "1a", 0.9563, 0.2357, 0.4815], ["H", "1a", 0.0317, 0.595, -0.001], ["H", "1a", 0.0707, 0.0352, 0.0796], ["H", "1a", 0.0861, 0.2868, 0.5241], ["H", "1a", 0.1, 0.0159, 0.6948], ["H", "1a", 0.1286, 0.7672, 0.3747], ["H", "1a", 0.1188, 0.408, 0.9372], ["H", "1a", 0.1519, 0.5121, 0.5886], ["H", "1a", 0.2196, 0.0293, 0.4459], ["H", "1a", 0.2607, 0.0907, 0.8757], ["H", "1a", 0.2561, 0.6669, 0.1636], ["H", "1a", 0.2934, 0.5643, 0.9085], ["H", "1a", 0.2675, 0.782, 0.5892], ["H", "1a", 0.4469, 0.2083, 0.0212], ["H", "1a", 0.4074, 0.2643, 0.6825], ["H", "1a", 0.4854, 0.5238, 0.2329], ["H", "1a", 0.5291, 0.6238, 0.0851], ["H", "1a", 0.5541, 0.8246, 0.9181], ["H", "1a", 0.6096, 0.2488, 0.1417], ["H", "1a", 0.6364, 0.3544, -0.0057], ["H", "1a", 0.6114, 0.7642, 0.3289], ["H", "1a", 0.6957, 0.0145, 0.4235], ["H", "1a", 0.7198, 0.8971, 0.1006], ["H", "1a", 0.7777, 0.6322, 0.4399], ["H", "1a", 0.765, 0.2927, 0.7829], ["H", "1a", 0.7771, 0.2618, 0.5151], ["H", "1a", 0.8477, 0.6205, 0.2839], ["H", "1a", 0.8297, 0.2496, 0.2946], ["H", "1a", 0.8818, 0.5641, 0.7819], ["H", "1a", 0.9676, 0.8955, 0.261], ["P", "1a", 0.6719, 0.8867, 0.6604], ["O", "1a", 0.1393, 0.3664, 0.1713], ["O", "1a", 0.3849, 0.2735, 0.3266], ["O", "1a", 0.4776, 0.0181, 0.6227], ["O", "1a", 0.8818, 0.8661, 0.5621]], "relaxed_in": "r²SCAN+rVV10", "starting_structure": "a measured one from the Crystallography Open Database"}, "values": {"sites": {"C1": {"Vzz_1e21_V_per_m2": 3.17, "asymmetry": 0.16}, "C2": {"Vzz_1e21_V_per_m2": 1.83, "asymmetry": 0.39}, "C3": {"Vzz_1e21_V_per_m2": 3.61, "asymmetry": 0.22}, "C4": {"Vzz_1e21_V_per_m2": 1.95, "asymmetry": 0.15}, "C5": {"Vzz_1e21_V_per_m2": 3.05, "asymmetry": 0.12}, "C6": {"Vzz_1e21_V_per_m2": 0.65, "asymmetry": 0.28}, "C7": {"Vzz_1e21_V_per_m2": -3.59, "asymmetry": 0.9}, "C8": {"Vzz_1e21_V_per_m2": 4.81, "asymmetry": 0.03}, "C9": {"Vzz_1e21_V_per_m2": 3.08, "asymmetry": 0.15}, "C10": {"Vzz_1e21_V_per_m2": 3.49, "asymmetry": 0.15}, "C11": {"Vzz_1e21_V_per_m2": 0.76, "asymmetry": 0.87}, "C12": {"Vzz_1e21_V_per_m2": 3.63, "asymmetry": 0.1}, "C13": {"Vzz_1e21_V_per_m2": 0.72, "asymmetry": 0.64}, "C14": {"Vzz_1e21_V_per_m2": 2.29, "asymmetry": 0.34}, "C15": {"Vzz_1e21_V_per_m2": 3.01, "asymmetry": 0.1}, "C16": {"Vzz_1e21_V_per_m2": 3.03, "asymmetry": 0.08}, "C17": {"Vzz_1e21_V_per_m2": 3.07, "asymmetry": 0.09}, "C18": {"Vzz_1e21_V_per_m2": 0.63, "asymmetry": 0.53}, "C19": {"Vzz_1e21_V_per_m2": 2.84, "asymmetry": 0.16}, "C20": {"Vzz_1e21_V_per_m2": 2.4, "asymmetry": 0.27}, "C21": {"Vzz_1e21_V_per_m2": 5.13, "asymmetry": 0.14}, "C22": {"Vzz_1e21_V_per_m2": -0.41, "asymmetry": 0.87}, "C23": {"Vzz_1e21_V_per_m2": 2.02, "asymmetry": 0.28}, "H1": {"Vzz_1e21_V_per_m2": 2.79, "asymmetry": 0.04, "isotope": "2H", "quadrupole_coupling_size_MHz": 0.193, "highest_NQR_line_MHz": 0.146}, "H2": {"Vzz_1e21_V_per_m2": 2.87, "asymmetry": 0.06, "isotope": "2H", "quadrupole_coupling_size_MHz": 0.198, "highest_NQR_line_MHz": 0.152}, "H3": {"Vzz_1e21_V_per_m2": 2.94, "asymmetry": 0.05, "isotope": "2H", "quadrupole_coupling_size_MHz": 0.203, "highest_NQR_line_MHz": 0.155}, "H4": {"Vzz_1e21_V_per_m2": 2.75, "asymmetry": 0.05, "isotope": "2H", "quadrupole_coupling_size_MHz": 0.19, "highest_NQR_line_MHz": 0.145}, "H5": {"Vzz_1e21_V_per_m2": 2.71, "asymmetry": 0.03, "isotope": "2H", "quadrupole_coupling_size_MHz": 0.187, "highest_NQR_line_MHz": 0.142}, "H6": {"Vzz_1e21_V_per_m2": 2.8, "asymmetry": 0.04, "isotope": "2H", "quadrupole_coupling_size_MHz": 0.193, "highest_NQR_line_MHz": 0.147}, "H7": {"Vzz_1e21_V_per_m2": 2.88, "asymmetry": 0.06, "isotope": "2H", "quadrupole_coupling_size_MHz": 0.199, "highest_NQR_line_MHz": 0.152}, "H8": {"Vzz_1e21_V_per_m2": 2.77, "asymmetry": 0.09, "isotope": "2H", "quadrupole_coupling_size_MHz": 0.192, "highest_NQR_line_MHz": 0.148}, "H9": {"Vzz_1e21_V_per_m2": 2.87, "asymmetry": 0.05, "isotope": "2H", "quadrupole_coupling_size_MHz": 0.198, "highest_NQR_line_MHz": 0.151}, "H10": {"Vzz_1e21_V_per_m2": 2.81, "asymmetry": 0.03, "isotope": "2H", "quadrupole_coupling_size_MHz": 0.194, "highest_NQR_line_MHz": 0.147}, "H11": {"Vzz_1e21_V_per_m2": 2.78, "asymmetry": 0.03, "isotope": "2H", "quadrupole_coupling_size_MHz": 0.192, "highest_NQR_line_MHz": 0.146}, "H12": {"Vzz_1e21_V_per_m2": 2.86, "asymmetry": 0.04, "isotope": "2H", "quadrupole_coupling_size_MHz": 0.198, "highest_NQR_line_MHz": 0.15}, "H13": {"Vzz_1e21_V_per_m2": 2.83, "asymmetry": 0.03, "isotope": "2H", "quadrupole_coupling_size_MHz": 0.196, "highest_NQR_line_MHz": 0.148}, "H14": {"Vzz_1e21_V_per_m2": 2.71, "asymmetry": 0.06, "isotope": "2H", "quadrupole_coupling_size_MHz": 0.187, "highest_NQR_line_MHz": 0.144}, "H15": {"Vzz_1e21_V_per_m2": 2.8, "asymmetry": 0.02, "isotope": "2H", "quadrupole_coupling_size_MHz": 0.194, "highest_NQR_line_MHz": 0.146}, "H16": {"Vzz_1e21_V_per_m2": 2.82, "asymmetry": 0.03, "isotope": "2H", "quadrupole_coupling_size_MHz": 0.195, "highest_NQR_line_MHz": 0.148}, "H17": {"Vzz_1e21_V_per_m2": 2.83, "asymmetry": 0.07, "isotope": "2H", "quadrupole_coupling_size_MHz": 0.196, "highest_NQR_line_MHz": 0.15}, "H18": {"Vzz_1e21_V_per_m2": 2.86, "asymmetry": 0.02, "isotope": "2H", "quadrupole_coupling_size_MHz": 0.198, "highest_NQR_line_MHz": 0.15}, "H19": {"Vzz_1e21_V_per_m2": 2.81, "asymmetry": 0.04, "isotope": "2H", "quadrupole_coupling_size_MHz": 0.195, "highest_NQR_line_MHz": 0.148}, "H20": {"Vzz_1e21_V_per_m2": 2.79, "asymmetry": 0.03, "isotope": "2H", "quadrupole_coupling_size_MHz": 0.193, "highest_NQR_line_MHz": 0.146}, "H21": {"Vzz_1e21_V_per_m2": 2.51, "asymmetry": 0.06, "isotope": "2H", "quadrupole_coupling_size_MHz": 0.174, "highest_NQR_line_MHz": 0.133}, "H22": {"Vzz_1e21_V_per_m2": 2.88, "asymmetry": 0.07, "isotope": "2H", "quadrupole_coupling_size_MHz": 0.199, "highest_NQR_line_MHz": 0.153}, "H23": {"Vzz_1e21_V_per_m2": 2.79, "asymmetry": 0.02, "isotope": "2H", "quadrupole_coupling_size_MHz": 0.193, "highest_NQR_line_MHz": 0.146}, "H24": {"Vzz_1e21_V_per_m2": 2.85, "asymmetry": 0.06, "isotope": "2H", "quadrupole_coupling_size_MHz": 0.197, "highest_NQR_line_MHz": 0.151}, "H25": {"Vzz_1e21_V_per_m2": 2.86, "asymmetry": 0.06, "isotope": "2H", "quadrupole_coupling_size_MHz": 0.198, "highest_NQR_line_MHz": 0.151}, "H26": {"Vzz_1e21_V_per_m2": 2.79, "asymmetry": 0.03, "isotope": "2H", "quadrupole_coupling_size_MHz": 0.193, "highest_NQR_line_MHz": 0.146}, "H27": {"Vzz_1e21_V_per_m2": 2.86, "asymmetry": 0.08, "isotope": "2H", "quadrupole_coupling_size_MHz": 0.198, "highest_NQR_line_MHz": 0.152}, "H28": {"Vzz_1e21_V_per_m2": 2.84, "asymmetry": 0.07, "isotope": "2H", "quadrupole_coupling_size_MHz": 0.197, "highest_NQR_line_MHz": 0.151}, "H29": {"Vzz_1e21_V_per_m2": 2.78, "asymmetry": 0.02, "isotope": "2H", "quadrupole_coupling_size_MHz": 0.192, "highest_NQR_line_MHz": 0.145}, "P": {"Vzz_1e21_V_per_m2": 5.68, "asymmetry": 0.37}, "O1": {"Vzz_1e21_V_per_m2": 15.3, "asymmetry": 0.3, "Vzz_axis": "at 30° to its shortest bond (to C)", "isotope": "17O", "quadrupole_coupling_size_MHz": 9.48, "highest_NQR_line_MHz": 2.79}, "O2": {"Vzz_1e21_V_per_m2": -14.5, "asymmetry": 0.1, "Vzz_axis": "at 89° to its shortest bond (to C)", "isotope": "17O", "quadrupole_coupling_size_MHz": 8.99, "highest_NQR_line_MHz": 2.69}, "O3": {"Vzz_1e21_V_per_m2": 7.06, "asymmetry": 0.28, "Vzz_axis": "towards a neighbouring P", "isotope": "17O", "quadrupole_coupling_size_MHz": 4.37, "highest_NQR_line_MHz": 1.29}, "O4": {"Vzz_1e21_V_per_m2": 15.8, "asymmetry": 0.59, "Vzz_axis": "at 19° to its shortest bond (to C)", "isotope": "17O", "quadrupole_coupling_size_MHz": 9.8, "highest_NQR_line_MHz": 2.78}}}, "ground_state": {"method": "r²SCAN+rVV10", "program": "dft", "energy_above_hull_meV_per_atom": 155, "magnetic_order": "none"}, "notes_on_the_results": {"notes": ["By Löwdin's projections, O1's p orbital along the axis of Vzz holds 1.28 electrons, and the two across it 1.71 each on average; O2's p orbital along the axis of Vzz holds 1.81 electrons, and the two across it 1.49 each on average; O4's p orbital along the axis of Vzz holds 1.35 electrons, and the two across it 1.79 each on average. These counts move charge from anions to cations, so they compare only between sites with like neighbours, and to about 0.03 electron. In our tests such counts followed large changes of a gradient, but not always those of about 10%.", "Where the asymmetry is near 1, Vzz's sign and axis say little.", "The remaining notes are on the crystal's structure and ground state.", "Its volume ends 5% smaller than in the measured structure from which it began. The calculation leaves out thermal and zero-point expansion."]}, "run_times": {"this_property": ["r²SCAN+rVV10 single point with electric field gradients (57 atoms, 84 k-points): 48 s on 16 vCPUs (AMD EPYC).", "r²SCAN+rVV10 single point (57 atoms, 84 k-points): 64 s on 16 vCPUs (AMD EPYC).", "Together these used 30 vCPU-minutes."]}}